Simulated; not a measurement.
{"series": "Rh(acac)(cod)* → Rh(cod)* + acac* (acac is acetylacetonate, C5H7O2) (cod is 1,5-cyclooctadiene, C8H12) on Rh(211)", "what_changes": "the layer that covers the face", "about": "These values are gathered from the members' own records, and the series may have further members that aren't given here. A pair of members is compared in the methods that have both. The methods disagree on it if two put it in opposite orders, each by more than any stated margin, and it's otherwise too close to tell if one is within that margin. Signs are counted likewise. A percentage is null where the mean size is within the margin. Agreement between methods doesn't show that they're right.", "quantities": [{"quantity": "the top above the free molecule, in eV", "methods_and_checks": ["Plane-wave PAW DFT. rev-vdW-DF2 made the structures and vibrations, from starts that learned potentials proposed, and r²SCAN+rVV10, optB88-vdW and RPBE are single points on those structures. optB88-vdW is close kin to rev-vdW-DF2, so their agreement shows little. RPBE has no dispersion, so it binds large fragments too weakly, to the slab and to each other. A star marks what is adsorbed. Energies are electronic, with no zero-point energy unless they say so. PET-MAD ran with D3 dispersion. A covered cell keeps its whole layer, and no barrier to getting through that is counted. Against 15 barriers of small molecules on Ru, Rh, Ir and NiAl, derived from measurements (three are those of functionals that match molecular beams, one of them RPBE), the mean absolute error was 0.41 eV (46% of the mean size) in rev-vdW-DF2, 0.50 (55%) in r²SCAN+rVV10, 0.35 (39%) in optB88-vdW and 0.16 (18%) in RPBE. On average rev-vdW-DF2 put the 7 from the gas 0.56 eV (77%) too low, the 5 splittings on the surface 0.29 eV (31%) too low and the 3 recombinations 0.28 eV (22%) too high. In rev-vdW-DF2, 29 differences between them of over 0.2 eV (0.87 on average) were 58% off, and 86% had the right sign. So rev-vdW-DF2 missed our pass mark (0.2 eV and 25%, with differences under 50% off and 85% right in sign). RPBE met it. Trends between faces are barely tested. No measured case had a halogen, a precursor or a large ligand, or was on Mo or a silicide. That check is of clean faces. Among spectators only two values were checked, water's binding among O on Ru and CO's barrier to burning among O on Rh (with 0.44 of a layer, against the measured 0.5), and the mean absolute error was 0.18 eV (20% of the mean size) in rev-vdW-DF2, 0.33 (37%) in r²SCAN+rVV10, 0.18 (21%) in optB88-vdW and 0.27 (30%) in RPBE. These are too few for a pass."], "members": [{"member": "none", "rev-vdW-DF2": -3.28, "r²SCAN+rVV10": -3.96, "optB88-vdW": -3.24, "RPBE": 0.09}, {"member": "acac*, 2 in the cell, or 1.1 a nm² (acac is acetylacetonate, C5H7O2)", "note": "In DFT a rough band between a minimum of the reactants and one of the products showed no saddle above both, so the top is the highest minimum on it. Its own record lists doubts.", "rev-vdW-DF2": -3.16, "r²SCAN+rVV10": -3.79, "optB88-vdW": -3.24, "RPBE": 0.62}, {"member": "Si*, 8 in the cell, or 4.5 a nm²", "note": "On the lowest proposed path DFT couldn't converge this step's saddle, so the barrier is only an estimate, which may be too high or too low. Its own record lists doubts.", "rev-vdW-DF2": -2.86, "r²SCAN+rVV10": -3.68, "optB88-vdW": -2.83, "RPBE": 0.18}, {"member": "Al*, 10 in the cell, or 5.6 a nm²", "note": "In DFT a rough band between a minimum of the reactants and one of the products showed no saddle above both, so the top is the highest minimum on it. Its own record lists doubts.", "rev-vdW-DF2": -3.21, "r²SCAN+rVV10": -3.77, "optB88-vdW": -3.39, "RPBE": -0.39}, {"member": "CH3*, 10 in the cell, or 5.6 a nm²", "note": "Its own record lists doubts.", "rev-vdW-DF2": -0.66, "r²SCAN+rVV10": -1.16, "optB88-vdW": -0.89, "RPBE": 3.23}, {"member": "CO*, 13 in the cell, or 7.3 a nm²", "note": "On the lowest proposed path DFT found no saddle, and its products relaxed straight back to the reactants. The path may rise further, so the barrier is a lower bound for it.", "r²SCAN+rVV10": -2.12, "optB88-vdW": -1.64, "RPBE": 2.63}, {"member": "NH*, 14 in the cell, or 7.9 a nm²", "note": "Its own record lists doubts.", "rev-vdW-DF2": -0.36, "r²SCAN+rVV10": -0.67, "optB88-vdW": -0.66, "RPBE": 1.81}, {"member": "O*, 14 in the cell, or 7.9 a nm²", "note": "On the lowest proposed path DFT couldn't converge this step's saddle, so the barrier is only an estimate, which may be too high or too low. Its own record lists doubts.", "rev-vdW-DF2": -1.12, "r²SCAN+rVV10": -1.59, "optB88-vdW": -1.51, "RPBE": 1.21}, {"member": "B*, 20 in the cell, or 11.2 a nm²", "note": "Its own record lists doubts.", "rev-vdW-DF2": -2.65, "r²SCAN+rVV10": -3.07, "optB88-vdW": -2.65, "RPBE": 0.37}, {"member": "H*, 20 in the cell, or 11.2 a nm²", "note": "On the lowest proposed path DFT couldn't converge this step's saddle, so the barrier is only an estimate, which may be too high or too low. Its own record lists doubts.", "rev-vdW-DF2": -1.94, "r²SCAN+rVV10": -2.56, "optB88-vdW": -2.0, "RPBE": 0.89}]}]}